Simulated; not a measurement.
{"formula": "Ag2ZrSeS2", "space_group": "C2/m", "property": "effective masses", "method": {"name": "r²SCAN without spin–orbit coupling or phonons, as the bare bands' conductivity masses, averaged over each edge's carriers at 300 K", "program": "The DFT code and BoltzTraP2 26.3.1", "known_error": "In our tests against HSE06 with spin–orbit coupling, r²SCAN's mean masses were 8% off for the electrons of 12 semiconductors and 13% off for the holes of nine, which were mostly too light."}, "notes": ["A carrier's mass is the harmonic mean over directions.", "The distance to the next band is the least at one k-point, among the states within 0.1 eV of the edge.", "Coordinates of k are in the reciprocal axes of the conventional cell.", "The remaining notes are on the crystal's structure and ground state.", "r²SCAN puts Cu's and Ag's filled d levels too high, so such a compound's gap is typically 0.6 to 1.1 eV too narrow, and can close."], "values": {"electron_mass_mₑ": 1.8, "electron_masses_by_direction_mₑ": {"along b": 0.92, "at 9° from [101]": 2.2, "at 29° from c": 8.7}, "electron_density_of_states_mass_mₑ": 3.2, "effective_density_of_conduction_states_at_300_K_per_cm3": 1.4e+20, "conduction_bottom_at": "zone-boundary point k = (0, 0, 0.5)", "distance_to_the_next_conduction_band_eV": 0.21, "hole_mass_mₑ": 0.8, "hole_masses_by_direction_mₑ": {"at 7° from c": 0.41, "along b": 1.1, "at 7° from the normal to the bc plane": 3.0}, "hole_density_of_states_mass_mₑ": 1.6, "effective_density_of_valence_states_at_300_K_per_cm3": 4.9e+19, "valence_top_at": "near k = (0, 0.13, 0)", "distance_to_the_next_valence_band_eV": 0.06}, "structure": {"cell": {"a": 19.573, "b": 3.894, "c": 7.227, "beta": 90.34}, "sites": [["Ag", "4i", 0.024, 0, 0.1871], ["Ag", "4i", 0.3045, 0, 0.5083], ["Zr", "4i", 0.3524, 0, 0.9356], ["Se", "4i", 0.2392, 0, 0.1983], ["S", "4i", 0.1029, 0, 0.8711], ["S", "4i", 0.4197, 0, 0.654]], "relaxed_in": "r²SCAN", "starting_structure": "a calculated one from the Open Quantum Materials Database"}, "ground_state": {"method": "r²SCAN", "program": "dft", "energy_above_hull_meV_per_atom": 78, "magnetic_order": "none"}, "run_times": {"this_property": ["r²SCAN single point with band energies, 5 runs (12 atoms, 36 k-points): from 9 s (bands at 64 k-points) to 19 s (bands at 320 k-points) on 16 vCPUs (AMD EPYC), summing to 76 s.", "r²SCAN single point with band energies (12 atoms, 36 k-points, bands at 1 k-point): 8 s on 4 vCPUs (AMD EPYC).", "BoltzTraP2, band interpolation and Boltzmann transport (12 atoms, 5 bands, 575 irreducible k-points): 5 s on 4 vCPUs (AMD EPYC).", "Together these used 21 vCPU-minutes."]}}